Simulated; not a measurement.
{"formula": "Sr3CaN2", "space_group": "C2/m", "property": "one free layer's structure and bands, and the energy to peel it off the crystal", "method": {"name": "r²SCAN+rVV10", "program": "dft", "known_error": "In our tests its exfoliation energies lay within the wide scatter of measurements for three crystals and 35% under the one measurement for a fourth, and of gapless layers only graphene has been compared, whose work function it put 0.3 eV too low."}, "notes": ["The layer's values leave out spin–orbit coupling.", "The layer was relaxed with about 14 Å of vacuum between its images, keeping its symmetry, and wasn't tested for distortions or unstable vibrations. Its cell is converged to about 0.3% by its stress, with any steps made between relaxations in fixed cells.", "The space group and the ground state are the bulk crystal's, as are the sizes of the errors in the later notes, though their warnings about the method hold for the layer too."], "caution": "Some of these results are doubtful; see the notes after them.", "values": {"exfoliation_energy_meV_per_Å2": 62.9, "exfoliation_energy_meV_per_atom": 256, "exfoliation_energy_from_a_better_stacking_meV_per_Å2": 63.2, "layer_band_gap_eV": 0.0, "layer_states_at_fermi_level_per_eV_per_atom": 0.47, "layer_work_function_eV": 3.56, "layer_magnetic_order": "none", "layer_thickness_between_outermost_nuclei_Å": 3.2, "layer_strain_when_freed_percent": {"least": -0.1, "greatest": 0.3}, "layer_spacing_in_the_crystal_Å": 6.86, "shortest_contact_between_layers_Å": 4.58}, "structure": {"free_layer": {"layer_group_in_its_standard_setting": "p2_1/m11", "cell": {"a": 3.772, "b": 12.989, "gamma": 90.0}, "columns": ["element", "x", "y", "height_Å"], "atoms": [["Sr", 0.75, 0.2944, -1.601], ["Sr", 0.25, 0.0305, -1.466], ["Sr", 0.25, 0.5513, -1.328], ["Sr", 0.75, 0.4487, 1.328], ["Sr", 0.75, 0.9695, 1.466], ["Sr", 0.25, 0.7056, 1.601], ["Ca", 0.75, 0.7914, -0.939], ["Ca", 0.25, 0.2086, 0.939], ["N", 0.75, 0.1258, -0.175], ["N", 0.25, 0.3729, -0.132], ["N", 0.75, 0.6271, 0.132], ["N", 0.25, 0.8742, 0.175]], "relaxed_in": "r²SCAN+rVV10"}, "bulk_crystal": {"cell": {"a": 17.212, "b": 3.761, "c": 13.002, "beta": 127.14}, "sites": [["Sr", "4i", 0.1484, 0, 0.2112], ["Sr", "4i", 0.3511, 0, 0.0424], ["Sr", "4i", 0.3511, 0, 0.5355], ["Ca", "4i", 0.1647, 0, 0.7232], ["N", "4i", 0.2491, 0, 0.627], ["N", "4i", 0.2512, 0, 0.1284]], "relaxed_in": "r²SCAN+rVV10", "starting_structure": "a calculated one from the Alexandria database"}}, "ground_state": {"method": "r²SCAN+rVV10", "program": "dft", "energy_above_hull_meV_per_atom": 9, "magnetic_order": "none"}, "notes_on_the_results": {"notes": ["Those differ slightly, which adds to the error of any difference between the runs, and can by itself fail a check.", "By an estimate from runs of rigid layers, the crystal would gain 0.3 meV/Å² by sliding its layers to another stacking.", "The shortest contact between the crystal's layers is Sr–Sr, which may be partly a chemical bond, unlike those in the van der Waals crystals of our tests."]}, "run_times": {"this_property": ["r²SCAN+rVV10 single point, 7 runs (12 atoms, 750 k-points): 30 to 57 s each on 16 vCPUs (AMD EPYC), summing to 4.9 min.", "r²SCAN+rVV10 single point, 2 runs (12 atoms, 75 k-points, cell with vacuum): 16 to 24 s each on 16 vCPUs (AMD EPYC).", "r²SCAN+rVV10 relaxation in a fixed cell, 4 runs (12 atoms, 75 k-points, cell with vacuum): from 76 s (3 steps) to 2.6 min (7 steps) on 16 vCPUs (AMD EPYC), summing to 6.6 min.", "r²SCAN+rVV10 single point with band energies (12 atoms, 75 k-points, bands at 104 k-points, cell with vacuum): 49 s on 16 vCPUs (AMD EPYC).", "Together these used 3.5 vCPU-hours."]}}